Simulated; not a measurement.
{"formula": "Ce(C2H3O2)(SO4)·2H2O", "space_group": "P-1", "property": "a calculation that gave no result", "of": {"calculation": "harmonic phonons", "settings": {"functional": "r2SCAN", "listed": true}}, "method": {"name": "harmonic phonons, for the crystal as relaxed in r²SCAN+rVV10", "program": "dft"}, "notes": ["The remaining notes are on the crystal's structure and ground state.", "r²SCAN leaves the 4f electron of trivalent Ce at the Fermi level, which can make an insulator a metal. A partly filled 4f shell has several states in r²SCAN, and a calculation can end in one that is up to 0.1 eV per atom above the lowest.", "r²SCAN+rVV10 can choose the wrong magnetic order, or give one to a crystal that really has none."], "caution": "The crystal's structure or ground state is in some doubt; see the notes after the results.", "structure": {"cell": {"a": 6.809, "b": 6.959, "c": 8.677, "alpha": 111.6, "beta": 89.48, "gamma": 107.33}, "sites": [["Ce", "2i", 0.1216, 0.3542, 0.1343], ["H", "2i", 0.0724, 0.9805, 0.7046], ["H", "2i", 0.1117, 0.1992, 0.43], ["H", "2i", 0.1803, 0.6927, 0.5103], ["H", "2i", 0.4042, 0.6893, 0.4542], ["H", "2i", 0.437, 0.958, 0.3378], ["H", "2i", 0.4211, 0.0571, 0.8339], ["H", "2i", 0.5001, 0.1769, 0.2633], ["C", "2i", 0.2643, 0.886, 0.1116], ["C", "2i", 0.4566, 0.0021, 0.2292], ["O", "2i", -0.0004, 0.1769, 0.3475], ["O", "2i", 0.1617, 0.5207, 0.7298], ["O", "2i", 0.1762, 0.6847, 0.0767], ["O", "2i", 0.1869, 0.9833, 0.0418], ["O", "2i", 0.2059, 0.2576, 0.8375], ["O", "2i", 0.2561, 0.635, 0.4175], ["O", "2i", 0.3168, 0.2504, 0.5709], ["O", "2i", 0.4966, 0.4553, 0.1739], ["S", "2i", 0.2972, 0.3945, 0.7407]], "relaxed_in": "r²SCAN+rVV10", "starting_structure": "a measured one from the Crystallography Open Database"}, "ground_state": {"method": "r²SCAN+rVV10", "program": "dft", "energy_above_hull_meV_per_atom": 34, "magnetic_order": "ferromagnetic", "kind_of_order_is_decided_in_this_method": false}, "notes_on_the_results": {"notes": ["It was stopped before it finished.", "The remaining notes are on the crystal's structure and ground state.", "The magnetic order is undecided, since the lowest states are too close to rank with confidence.", "The magnetic order is in doubt, since the runs that ranked the orders may have filled the orbitals differently.", "Beside the open 4f shell of trivalent Ce, the gap in r²SCAN+rVV10 usually opens at the 4f levels, and one of this size was typically a third of HSE06's in our tests."]}, "run_times": {"this_calculation": ["r²SCAN+rVV10 single point, 79 runs (spin-polarised): from 11 min to 58 min (both of those: 38 atoms, 96 k-points) on 16 vCPUs, summing to 39 h.", "r²SCAN+rVV10 single point, with its SCF unconverged, 304 runs (spin-polarised): from 9.5 min (38 atoms, 96 k-points) to 92 min (76 atoms, 48 k-points) on 16 vCPUs, summing to 223 h.", "PBEsol+U single point (38 atoms, 36 k-points, spin-polarised): 42 s on 16 vCPUs (Intel Xeon).", "Together these used 4201 vCPU-hours."]}}